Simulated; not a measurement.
{"formula": "Zn2SiO4", "space_group": "Pbca", "property": "spin–orbit splittings at the band edges", "method": {"name": "r²SCAN with spin–orbit coupling", "program": "dft", "known_error": "In our tests on 11 semiconductors with no atom heavier than tellurium, r²SCAN's split-off energies were typically 5% under the measured ones (in Carrier and Wei, arXiv:cond-mat/0403409), while its gaps are usually too narrow, and its spin splittings have had only one test against measurement (Sakano et al., arXiv:1205.3005)."}, "notes": ["The bands, and so the gap, were made self-consistent with spin–orbit coupling, with no atom moved.", "The crystal has an inversion, which with time reversal keeps every level twofold, so no band's spins are split.", "Coordinates of k are in the reciprocal axes of the conventional cell.", "The remaining notes are on the crystal's structure and ground state.", "The measured crystal that matches it was made under high pressure, and may be only metastable at normal pressure.", "A real form can lie above another if it is made at high pressure or temperature. DFT can also misrank two forms, as r²SCAN puts rutile above anatase, and hcp Co above bcc.", "The gap in r²SCAN is typically 20 to 30% too narrow, by our tests."], "caution": "The crystal's structure or ground state is in some doubt; see the notes after the results.", "values": {"r²SCAN_gap_without_the_coupling_eV": 3.35, "r²SCAN_gap_with_the_coupling_eV": 3.35, "valence_top_at": "near k = (0.42, 0, 0)", "conduction_bottom_at": "Γ", "valence_spin_splitting_meV": 0, "valence_spin_splitting_coefficient_α_eV_Å": 0, "conduction_spin_splitting_meV": 0, "conduction_spin_splitting_coefficient_α_eV_Å": 0}, "measured": ["Measured on Zn2SiO4 (willemite, R-3): band gap 5.4 eV."], "structure": {"cell": {"a": 6.108, "b": 10.905, "c": 9.678}, "sites": [["Zn", "8c", 0.0563, 0.1594, 0.185], ["Zn", "8c", 0.1539, 0.5634, 0.9193], ["Si", "8c", 0.1371, 0.6246, 0.6196], ["O", "8c", 0.0758, 0.1359, 0.9814], ["O", "8c", 0.0971, 0.5132, 0.7301], ["O", "8c", 0.1495, 0.0987, 0.5231], ["O", "8c", 0.1686, 0.7511, 0.2148]], "relaxed_in": "r²SCAN", "starting_structure": "a measured one from the Crystallography Open Database"}, "ground_state": {"method": "r²SCAN", "program": "dft", "energy_above_hull_meV_per_atom": 45, "magnetic_order": "none"}, "notes_on_the_results": {"notes": ["Without the coupling, neither edge is a threefold level that lies clear of the other bands, so no split-off energy is given.", "The remaining notes are on the crystal's structure and ground state.", "The crystal lies 45 meV per atom above another structure of this formula, a measured one (COD 9007627) in space group R-3."]}, "run_times": {"this_property": ["r²SCAN+SOC single point with band energies (56 atoms, 16 k-points, with a search for the band edges over many further k-points): 76 s on 16 vCPUs (AMD EPYC)."]}}